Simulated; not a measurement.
{"formula": "Ba7Al13", "space_group": "P-3m1", "property": "surface energy and work function", "of": {"face": "(1 0 -1 0)", "termination": "half a plane of Al, with Ba2Al3 at 0.88 Å, 2 Al at 1.77 Å and Ba3Al at 2.62 Å beneath it as cut"}, "method": {"name": "r²SCAN on a slab", "program": "dft", "known_error": "In our r²SCAN tests, work functions were 0.2 eV too low on average and up to 0.7 (37 faces of 16 crystals), and five elements' mean surface energies within 21% of measurement; compounds' are untested."}, "notes": ["The surface stress is rough: in our test on one face of a metal, it went from 0.8 to 1.9 N/m with the mesh and the thickness.", "The cut leaves half of one plane on each side, and a face that ends in a whole plane can have very different values.", "The slab is bare and stoichiometric. A learned potential (PET-OMat) chose its cut and starting positions, from which r²SCAN relaxed it, with its middle held. A reconstruction may have been missed, and no other thickness was tried."], "caution": "Some of these results are doubtful; see the notes after them.", "structure": {"cell": {"a": 6.039, "c": 17.274}, "sites": [["Ba", "1a", 0, 0, 0], ["Ba", "2c", 0, 0, 0.3929], ["Ba", "2d", "1/3", "2/3", 0.1084], ["Ba", "2d", "1/3", "2/3", 0.322], ["Al", "2d", "1/3", "2/3", 0.6538], ["Al", "2d", "1/3", "2/3", 0.9009], ["Al", "3f", 0.5, 0, 0.5], ["Al", "6i", 0.1616, 0.8384, 0.784]], "relaxed_in": "r²SCAN", "starting_structure": "a calculated one from the Materials Project", "slab": {"atoms": 40, "thickness_A": 10.5, "surface_cell": {"a": 6.04, "b": 17.27, "gamma": 90.0}}}, "values": {"surface_energy_J_per_m2": 0.71, "work_function_eV": 3.33, "tensile_surface_stress_averaged_over_directions_N_per_m": 0.2, "outer_atoms_move_out_from_slab_middle_A": {"Al": -0.62}}, "ground_state": {"method": "r²SCAN", "program": "dft", "energy_above_hull_meV_per_atom": 30, "magnetic_order": "none"}, "notes_on_the_results": {"notes": ["Relaxing moves Al atoms by up to 1.7 Å, so the values are of a face that has rearranged, and may no longer end as it was cut.", "The cut breaks 24.9 Ba–Al (3.49 to 3.88 Å), 13.4 Al–Al (2.70 to 3.18 Å) and 3.8 Ba–Ba (3.70 to 3.96 Å) bonds per nm², for the two new faces together.", "Another cut of this face gives 0.68 J/m², as the mean of its two sides."]}, "run_times": {"this_property": ["The learned potential PET-OMat, first guess at the structure, which DFT may not use (20 atoms): 20 s on 4 vCPUs (AMD EPYC).", "The learned potential PET-OMat, screening and relaxations of candidate slabs, 3 runs (at most 112 atoms): from 46 s (1 face) to 5.5 min (13 faces) on 16 vCPUs (AMD EPYC), summing to 8.7 min.", "r²SCAN relaxation in a fixed cell, 7 runs (cell with vacuum): from 24 s (20 atoms, 36 k-points, 4 steps) to 94 s (60 atoms, 12 k-points, 7 steps) on 16 vCPUs (AMD EPYC), summing to 8.1 min.", "r²SCAN single point, 11 runs: from 14 s (20 atoms, 324 k-points) to 2.6 min (60 atoms, 27 k-points, cell with vacuum) on 16 vCPUs (AMD EPYC), summing to 12 min.", "Together these used 7.7 vCPU-hours.", "These runs were for 7 cuts of its faces together."]}}